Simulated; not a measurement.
{"formula": "LaYPd5Ga2", "space_group": "P4/mmm", "property": "plasma frequency and Fermi velocity", "method": {"name": "r²SCAN", "program": "The DFT code and BoltzTraP2 26.3.1", "known_error": "In our tests on 28 metals, its plasma frequencies missed the measured ones by 13% in the median and were mostly too high, most of all in the magnets Fe and FeSn, at 1.7 and 2.6 times the measured."}, "notes": ["BoltzTraP2 interpolated the bands from 780 irreducible k-points. The sums over the Fermi surface are at 300 K, without spin–orbit coupling. The plasma frequency is Drude's, unscreened. All electrons are taken to have one mean free path λ, which isn't calculated. Correlations that make electrons heavier are left out."], "values": {"plasma_frequency_eV": 4.16, "rms_fermi_velocity_1e5_m_per_s": 4.82, "resistivity_times_mean_free_path_1e-16_ohm_m2": 15.0, "lowest_plasma_frequency_eV": 3.87, "highest_plasma_frequency_eV": 4.3, "resistivity_times_mean_free_path_along_best_axis_1e-16_ohm_m2": 13.5, "resistivity_times_mean_free_path_along_worst_axis_1e-16_ohm_m2": 19.6}, "structure": {"cell": {"a": 4.248, "c": 9.228}, "sites": [["La", "1a", 0, 0, 0], ["Y", "1b", 0, 0, 0.5], ["Pd", "1c", 0.5, 0.5, 0], ["Pd", "4i", 0, 0.5, 0.2297], ["Ga", "2h", 0.5, 0.5, 0.366]], "relaxed_in": "r²SCAN", "starting_structure": "a calculated one from the Alexandria database"}, "ground_state": {"method": "r²SCAN", "program": "dft", "energy_above_hull_meV_per_atom": 73, "magnetic_order": "none"}, "notes_on_the_results": {"notes": ["The plasma frequency is 4.30 eV in the ab plane and 3.87 along c, with a root mean square of 4.16. On their own k-mesh, these sums have 0.53 states per eV and atom at the Fermi level.", "The resistivity times λ is 13.5 × 10⁻¹⁶ Ω m² in the ab plane and 19.6 along c, with a harmonic mean of 15.0."]}, "run_times": {"this_property": ["r²SCAN single point with band energies (9 atoms, 294 k-points, bands at 56 k-points): 22 s on 4 vCPUs (Intel Xeon).", "r²SCAN single point with band energies, 6 runs (9 atoms, 294 k-points): from 10 s (bands at 126 k-points) to 20 s (bands at 320 k-points) on 16 vCPUs (AMD EPYC), summing to 89 s.", "BoltzTraP2, band interpolation and Boltzmann transport, 4 runs (9 atoms): from 6 s (5 bands, 56 irreducible k-points) to 11 s (6 bands, 780 irreducible k-points) on 4 vCPUs (AMD EPYC), summing to 32 s.", "Together these used 27 vCPU-minutes."]}}